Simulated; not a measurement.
{"material": "amorphous SiO₂/largely crystalline HfO₂ with an oxide layer of 75% Pm and 25% Mg", "family": "dipole layers between amorphous silica and largely crystalline hafnia", "design": {"dopant": "Pm", "codopant": "Mg", "share": 25}, "added_cations_1e14_per_cm2": {"Mg": 1.81, "Pm": 5.44}, "method": "Learned potentials made this structure. NEP89 quenched the two films, and PET-MAD relaxed them, and then, with every mass set to 25 u, melted the middle of the stack at 5000 K, held it at 3200 K for 4.5 ps, cooled it to 1400 K in 9 ps and then to 100 K, and relaxed it. r²SCAN in our DFT code at 500 eV (PAW, Γ point, dipole correction) then relaxed it for up to 12 steps, towards 0.12 eV/Å. Atoms tagged 0 stayed where the potentials put them, and those tagged 2 moved as one body. The undoped stacks' and crystalline oxides' values were calculated beforehand in our DFT code, with the same PAW files. A threshold shift is the vacuum step of a blank, which is the same stack with a layer of HfO₂, less this stack's. The learned potential is poor for open 4f shells, so it melted La in place of Pm, and only the DFT relaxation tells the two apart. There Pm is trivalent, with its 4f electrons held in the core, so their levels are left out of the gap.", "check_against_measurements": "This method missed its check: for six elements, differences between mean shifts were 0.32 V off, where 0.25 was allowed and predicting no change gives 0.44. That supports a large change's direction, and not its size. The other quantities are unchecked. No measured shift was compared for Pm.", "limits": "There is no silicon channel, gate metal or fixed charge, and the layer was put at the interface by hand. The potentials have no explicit long-range electrostatics. PET-MAD's energies favour large dipoles more than r²SCAN's do, so it probably exaggerates differences between layers. The slab's free faces can set its gap. The melt's height is fixed by an assumed volume for each oxide, which the added thickness mostly repeats.", "note": "This is one small glass. Its step scatters from glass to glass by 0.6 to 1.2 V, depending on the layer, so only the mean of many is a prediction. A state's shares are as our DFT code divides it among the atoms, and another division would give other shares.", "caution": "Some of these results are doubtful; see the notes after them.", "zero_of_the_shifts": "The blank only adds HfO₂ to HfO₂, which should shift nothing, yet its vacuum step lies 0.26 ± 0.05 V from that of the stack with no layer, for an unknown cause. So the zero of these shifts is unsure by about that much, and those from the blank were mostly more negative than the measured ones.", "threshold_shift_of_all_cells_V": {"mean": -0.619, "standard_error": 0.078, "cells": 128, "mean_from_the_stack_with_no_layer": -0.355}, "r2SCAN": {"vacuum_step_hafnia_less_silica_eV": -1.841, "slab_gap_eV": 2.978, "highest_filled_state_shares": {"O": 0.95, "Si": 0.03, "Hf": 0.0, "Mg": 0.0, "Pm": 0.01}, "lowest_empty_state_shares": {"O": 0.39, "Si": 0.0, "Hf": 0.09, "Mg": 0.02, "Pm": 0.5}, "threshold_shift_V": 0.001, "largest_force_left_eV_per_angstrom": 0.109, "dopants": {"Mg": {"effective_coordination_number": 4.89, "oxygen_bond_angstrom": 2.068, "share_of_its_oxygens_on_Si": 0.4, "share_of_its_oxygens_on_Hf": 0.9}, "Pm": {"effective_coordination_number": 4.99, "oxygen_bond_angstrom": 2.36, "share_of_its_oxygens_on_Si": 0.46, "share_of_its_oxygens_on_Hf": 0.61}}, "Si_O_Si_bridges": 39, "oxygens_on_one_Si": 18, "O_O_bonds": 0}, "structure_from_the_learned_potentials": {"cell_angstrom": [10.5, 10.5, 29.0], "elements": "O Si O Si O O Si Si O Si O Si O O O O Si O O O O Si Si O O O Si O O O O O Si O O O O Si O O O O Si O O Si Si Si O O O Si O O Si O O O O O O Si Si O O O O O Si Si Si Si O Hf O O Hf O O O Hf Hf O O O Hf O Hf O Hf O O Hf O O O O Hf O O O O O Hf Hf O O Hf Hf O O Hf Hf O Hf O O Hf O O O O O O O O Hf O Hf O Hf O O O O O O Hf O O O Hf Hf Hf O Mg Pm O O O Pm Pm O Mg Pm O Pm Pm O O O O O", "tags": "0011100001111100010101111001100101010111011010111111001101100000000000111122222221121211112122221211111121212222222221211112222111221212111121111111111111111111111", "positions_angstrom": [[10.264, 2.8, 5.324], [2.263, 7.018, 6.869], [4.122, 5.174, 12.799], [0.061, 8.19, 14.068], [4.039, 8.329, 10.268], [3.798, 2.827, 8.114], [10.419, 5.594, 7.364], [8.931, 3.667, 5.833], [3.517, 6.931, 5.866], [9.059, 9.734, 16.06], [6.131, 2.917, 9.695], [4.479, 2.874, 9.608], [6.878, 7.366, 11.734], [7.301, 2.044, 11.951], [2.628, 7.058, 8.449], [5.298, 7.05, 7.689], [6.586, 6.3, 8.282], [4.243, 2.153, 13.172], [7.691, 7.498, 8.347], [8.915, 6.37, 10.402], [1.378, 5.684, 6.685], [0.89, 0.334, 12.351], [3.984, 1.012, 11.974], [7.609, 4.508, 11.551], [0.48, 0.264, 10.787], [4.754, 1.205, 6.172], [3.985, 2.627, 6.509], [8.853, 2.764, 9.815], [0.058, 1.592, 12.919], [5.816, 10.239, 8.143], [1.142, 0.468, 5.954], [3.358, 7.986, 16.816], [9.658, 3.0, 8.394], [5.11, 10.418, 12.069], [2.437, 2.69, 5.961], [1.818, 4.031, 12.092], [10.167, 6.987, 8.141], [7.358, 6.078, 10.997], [3.945, 4.183, 10.376], [10.433, 10.025, 16.886], [7.506, 3.908, 5.047], [1.353, 8.332, 10.382], [7.441, 2.982, 10.683], [3.308, 9.922, 7.264], [10.392, 6.788, 13.338], [5.055, 7.336, 6.102], [0.47, 9.52, 9.783], [9.078, 7.469, 9.197], [6.363, 5.74, 9.749], [0.476, 9.453, 13.12], [9.415, 8.966, 9.691], [3.09, 4.862, 11.567], [1.452, 8.335, 6.36], [1.031, 9.946, 8.361], [2.718, 7.518, 10.001], [3.918, 1.607, 10.461], [5.306, 8.948, 5.878], [2.499, 6.236, 10.97], [8.089, 9.277, 17.248], [5.923, 6.235, 5.237], [10.247, 4.506, 8.546], [1.723, 9.815, 6.939], [6.281, 4.722, 5.808], [6.855, 5.044, 7.297], [4.933, 3.802, 5.88], [8.547, 2.899, 7.216], [9.44, 5.187, 6.143], [0.447, 2.175, 7.809], [0.943, 2.064, 6.24], [4.836, 10.209, 6.837], [4.324, 8.412, 15.507], [4.09, 5.682, 14.347], [4.134, 5.106, 20.288], [1.753, 6.566, 16.561], [0.631, 6.37, 23.89], [0.626, 8.812, 23.952], [9.38, 2.424, 23.529], [2.377, 6.419, 21.931], [4.126, 6.369, 23.888], [2.378, 1.172, 21.947], [2.377, 7.665, 23.52], [2.54, 1.064, 19.711], [0.655, 5.19, 20.316], [9.377, 9.144, 22.138], [5.18, 4.752, 15.096], [5.88, 2.424, 23.529], [4.191, 10.263, 20.265], [5.903, 1.073, 19.748], [5.328, 1.711, 15.639], [2.406, 6.139, 19.745], [5.874, 6.423, 21.93], [2.646, 5.125, 17.969], [0.63, 5.006, 22.413], [2.378, 3.89, 22.132], [7.628, 8.812, 23.953], [0.628, 3.568, 23.948], [7.725, 0.166, 20.285], [9.378, 7.668, 23.522], [9.428, 3.634, 14.415], [3.827, 7.556, 19.659], [6.171, 8.142, 19.004], [8.115, 6.112, 16.118], [4.18, 2.238, 19.32], [9.255, 5.626, 19.73], [4.128, 10.258, 22.429], [0.655, 0.066, 20.278], [9.38, 6.42, 21.934], [10.15, 1.76, 14.872], [7.629, 10.26, 22.432], [5.879, 3.894, 22.134], [7.629, 1.126, 23.906], [2.378, 2.421, 23.53], [0.628, 10.258, 22.43], [9.382, 3.89, 22.13], [7.631, 5.006, 22.411], [0.631, 1.124, 23.906], [4.126, 8.81, 23.95], [1.459, 3.491, 17.389], [4.129, 1.124, 23.905], [9.194, 8.689, 14.846], [1.235, 2.485, 19.08], [7.432, 5.222, 20.362], [9.199, 4.14, 18.481], [5.879, 9.148, 22.142], [7.632, 3.569, 23.944], [5.878, 1.176, 21.947], [5.877, 7.666, 23.52], [4.373, 7.307, 14.35], [7.14, 7.394, 17.255], [10.28, 2.592, 16.705], [4.128, 5.006, 22.413], [2.377, 9.144, 22.138], [7.081, 2.226, 18.635], [9.379, 1.17, 21.948], [0.395, 5.125, 16.587], [7.626, 6.371, 23.884], [1.185, 7.321, 18.519], [4.358, 9.117, 18.434], [8.734, 7.15, 18.695], [1.137, 8.092, 15.326], [4.127, 3.567, 23.946], [8.918, 4.344, 16.381], [3.5, 1.399, 14.914], [5.659, 6.41, 19.855], [2.667, 5.558, 15.104], [6.874, 1.157, 16.78], [9.267, 1.973, 19.654], [2.621, 10.293, 18.126], [1.484, 0.976, 15.165], [5.73, 8.48, 16.275], [10.072, 9.02, 18.986], [5.982, 9.316, 10.289], [6.021, 5.755, 17.989], [1.812, 9.816, 16.29], [5.121, 3.676, 17.366], [5.609, 0.12, 18.022], [6.448, 3.058, 13.904], [10.282, 4.778, 12.405], [7.312, 3.201, 16.158], [3.667, 9.87, 15.179], [2.504, 0.514, 12.498], [2.989, 2.778, 16.372], [8.499, 0.663, 15.462]]}, "structure_after_r2SCAN": {"cell_angstrom": [10.5, 10.5, 29.0], "elements": "O Si O Si O O Si Si O Si O Si O O O O Si O O O O Si Si O O O Si O O O O O Si O O O O Si O O O O Si O O Si Si Si O O O Si O O Si O O O O O O Si Si O O O O O Si Si Si Si O Hf O O Hf O O O Hf Hf O O O Hf O Hf O Hf O O Hf O O O O Hf O O O O O Hf Hf O O Hf Hf O O Hf Hf O Hf O O Hf O O O O O O O O Hf O Hf O Hf O O O O O O Hf O O O Hf Hf Hf O Mg Pm O O O Pm Pm O Mg Pm O Pm Pm O O O O O", "tags": "0011100001111100010101111001100101010111011010111111001101100000000000111122222221121211112122221211111121212222222221211112222111221212111121111111111111111111111", "positions_angstrom": [[10.264, 2.8, 5.324], [2.263, 7.018, 6.869], [4.152, 5.373, 12.605], [0.174, 8.354, 13.947], [3.998, 8.073, 10.416], [3.798, 2.827, 8.114], [10.419, 5.594, 7.364], [8.931, 3.667, 5.833], [3.517, 6.931, 5.866], [9.148, 9.965, 15.864], [6.155, 2.994, 9.713], [4.509, 2.893, 9.579], [6.904, 7.465, 11.626], [7.334, 2.128, 11.984], [2.628, 7.058, 8.449], [5.298, 7.05, 7.689], [6.586, 6.3, 8.282], [4.45, 2.262, 12.993], [7.691, 7.498, 8.347], [8.949, 6.39, 10.401], [1.378, 5.684, 6.685], [1.004, 0.458, 12.246], [4.114, 1.055, 11.88], [7.631, 4.576, 11.58], [0.596, 0.33, 10.694], [4.754, 1.205, 6.172], [3.985, 2.627, 6.509], [8.856, 2.794, 9.819], [0.099, 1.678, 12.76], [5.816, 10.239, 8.143], [1.142, 0.468, 5.954], [3.621, 8.174, 16.608], [9.658, 3.0, 8.394], [5.154, 10.381, 11.966], [2.437, 2.69, 5.961], [1.859, 4.007, 12.243], [10.167, 6.987, 8.141], [7.38, 6.125, 10.982], [3.885, 4.155, 10.357], [10.534, 10.272, 16.674], [7.506, 3.908, 5.047], [1.323, 8.321, 10.384], [7.467, 3.032, 10.699], [3.308, 9.922, 7.264], [10.503, 6.932, 13.27], [5.055, 7.336, 6.102], [0.477, 9.531, 9.777], [9.086, 7.498, 9.188], [6.386, 5.744, 9.75], [0.654, 9.558, 12.984], [9.422, 8.99, 9.688], [3.038, 4.835, 11.544], [1.452, 8.335, 6.36], [1.031, 9.946, 8.361], [2.627, 7.418, 10.021], [4.0, 1.572, 10.357], [5.306, 8.948, 5.878], [2.213, 6.077, 10.878], [8.23, 9.483, 17.084], [5.923, 6.235, 5.237], [10.247, 4.506, 8.546], [1.723, 9.815, 6.939], [6.281, 4.722, 5.808], [6.855, 5.044, 7.297], [4.933, 3.802, 5.88], [8.547, 2.899, 7.216], [9.44, 5.187, 6.143], [0.447, 2.175, 7.809], [0.943, 2.064, 6.24], [4.836, 10.209, 6.837], [4.513, 8.654, 15.258], [4.186, 5.924, 14.133], [4.195, 5.346, 20.056], [1.922, 6.791, 16.369], [0.674, 6.631, 23.637], [0.669, 9.073, 23.699], [9.423, 2.685, 23.276], [2.42, 6.68, 21.678], [4.169, 6.63, 23.636], [2.421, 1.433, 21.694], [2.42, 7.926, 23.268], [2.573, 1.317, 19.462], [0.72, 5.474, 20.069], [9.42, 9.405, 21.885], [5.303, 5.016, 14.875], [5.922, 2.685, 23.276], [4.231, 10.537, 20.04], [5.952, 1.35, 19.48], [5.414, 2.0, 15.481], [2.487, 6.399, 19.527], [5.917, 6.684, 21.678], [2.792, 5.37, 17.772], [0.673, 5.268, 22.16], [2.42, 4.151, 21.879], [7.671, 9.073, 23.7], [0.671, 3.83, 23.695], [7.772, 0.471, 20.039], [9.42, 7.929, 23.269], [9.582, 3.9, 14.186], [3.915, 7.809, 19.508], [6.211, 8.339, 18.703], [8.28, 6.345, 15.919], [4.208, 2.475, 19.009], [9.307, 5.843, 19.484], [4.171, 10.52, 22.176], [0.639, 0.313, 19.997], [9.423, 6.681, 21.682], [10.238, 2.011, 14.668], [7.672, 10.521, 22.179], [5.922, 4.156, 21.881], [7.672, 1.388, 23.653], [2.421, 2.683, 23.277], [0.671, 10.52, 22.177], [9.424, 4.151, 21.877], [7.674, 5.267, 22.158], [0.674, 1.386, 23.653], [4.169, 9.071, 23.697], [1.582, 3.744, 17.206], [4.172, 1.385, 23.652], [9.3, 8.907, 14.666], [1.258, 2.736, 18.889], [7.478, 5.476, 20.12], [9.236, 4.32, 18.285], [5.922, 9.409, 21.889], [7.674, 3.83, 23.691], [5.921, 1.437, 21.694], [5.92, 7.927, 23.268], [4.417, 7.553, 14.089], [7.238, 7.61, 17.0], [10.418, 2.855, 16.49], [4.17, 5.267, 22.16], [2.42, 9.406, 21.886], [7.106, 2.499, 18.369], [9.422, 1.432, 21.696], [0.518, 5.388, 16.452], [7.669, 6.633, 23.631], [1.348, 7.634, 18.282], [4.396, 9.356, 18.274], [8.846, 7.399, 18.491], [1.252, 8.314, 15.203], [4.17, 3.828, 23.693], [9.048, 4.575, 16.169], [3.588, 1.638, 14.735], [5.728, 6.615, 19.588], [2.785, 5.768, 14.921], [6.96, 1.382, 16.56], [9.337, 2.163, 19.441], [2.671, 10.523, 17.902], [1.581, 1.234, 14.984], [6.008, 8.687, 15.822], [10.228, 9.211, 18.649], [5.833, 9.185, 10.239], [6.106, 5.949, 17.726], [1.908, 10.072, 16.063], [5.233, 3.9, 17.072], [5.69, 0.308, 17.8], [6.508, 3.285, 13.778], [10.399, 5.018, 12.248], [7.433, 3.442, 15.906], [3.805, 10.117, 15.028], [2.609, 0.694, 12.451], [3.105, 3.043, 16.177], [8.594, 0.896, 15.287]]}, "notes_on_the_results": {"known_limit": "Where our DFT code holds a lanthanide's 4f shell in the core, it uses pslibrary's PAW files with an added f projector. That projector was set by agreement with VASP, so a repeat in VASP isn't wholly independent. "}, "run_times": ["melt and quench of 2 cells with the learned potential PET-MAD, 64 runs (163 atoms): 2,687 to 6,973 s each on 4 vCPUs (AMD EPYC, Intel Xeon).", "r²SCAN relaxation in our DFT code, 128 runs (163 atoms): 160 to 1,145 s each on 16 vCPUs (AMD EPYC, Intel Xeon).", "HSE06 single point in our DFT code, 4 runs (163 atoms): 549 to 961 s each on 16 vCPUs (AMD EPYC, Intel Xeon)."]}